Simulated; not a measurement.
{"material": "amorphous Hf₀.₉Sc₀.₁O₁.₉₅ on InSb", "family": "amorphous insulators on silicon, germanium and other cubic channels", "design": {"channel": "InSb", "host": "Hf", "guest": "Sc", "share": 0.1, "nitrogen": 0}, "what": "one cell of amorphous Hf₀.₉Sc₀.₁O₁.₉₅", "formula": "Hf32Sc4O70", "method": "Quenched from the melt with the learned potential PET-MAD, which also gave the vibrations, and relaxed with its cell in r²SCAN (our DFT code). The gap with vibrations is from one snapshot, so its difference from the gap at rest is noisy. A gap is at Γ. It passes over one filled level for every 20 anions, and up to as many empty ones that are spread over fewer than ten atoms. The optical permittivity is from r²SCAN in VASP.", "check_against_measurements": {"summary": "This method failed its check, against internal photoemission from one group on 12 channels and photoemission from seven groups on silicon. Between channels, a change in the insulator's conduction edge over the channel's valence edge was 0.68 eV off (root mean square), where 0.5 was allowed and predicting no change gives 0.70. A change of insulator was 0.69 eV off for electrons, against 0.64, and 0.87 for holes, against 0.92. Without silica, both were about twice as far off as predicting no change. Against internal photoemission, the conduction edges of insulators other than silica lay 0.5 eV too low on silicon, on average, and 0.5 eV too high on germanium. Barriers for holes were 0.7 eV too high on average, and Al₂O₃'s and HfO₂'s on silicon 0.9 to 2.3 eV too high. Nine of the alloy channels weren't compared, SiGe among them. The channel's gap, which the barrier for electrons subtracts, is unchecked, as are the density, the permittivity and the bonds.", "properties": {}}, "caveats": ["By our own rule, a cell is partly crystallised if its cations' strongest Bragg peak is over half a perfect crystal's. Glassy ones have 0.15 to 0.4 of it, and some lie between.", "The hybrid's gaps of these glasses can miss those of real films by about 2 eV either way. Silica's is 9.9 eV against a measured 8.9 (Afanas'ev and Stesmans, 2000)."], "quench_ps": 14.4, "partly_crystallised": false, "density_g_cm3": 8.565, "optical_permittivity_zz": 4.099, "gap_ev": {"r2scan": 4.57, "hse06": 5.692, "dielectric_dependent_pbe0": 6.397, "dielectric_dependent_pbe0_with_vibrations": 6.291}, "cations": {"Hf": {"anions_around": 6.562, "median_bond_angstrom": 2.115}, "Sc": {"anions_around": 6.5, "median_bond_angstrom": 2.123}}, "largest_force_left_ev_angstrom": 0.028, "structure_from_learned_potential": {"lattice_angstrom": [[11.066, 0.0, 0.0], [0.0, 11.066, 0.0], [0.0, 0.0, 11.066]], "sites_fractional": [["Hf", 0.9632, 0.8729, 0.1376], ["O", 0.5707, 0.6318, 0.3331], ["O", 0.0201, 0.0087, 0.3837], ["Hf", 0.863, 0.1121, 0.3722], ["O", 0.671, 0.1199, 0.4136], ["O", 0.7535, 0.3017, 0.7065], ["O", 0.91, 0.8743, 0.724], ["Sc", 0.7396, 0.2337, 0.0647], ["O", 0.5414, 0.0694, 0.8932], ["O", 0.7334, 0.8332, 0.0256], ["O", 0.8235, 0.9502, 0.2463], ["O", 0.0565, 0.144, 0.568], ["O", 0.4696, 0.9417, 0.7085], ["O", 0.5762, 0.1223, 0.164], ["Hf", 0.6227, 0.0285, 0.5669], ["Hf", 0.9969, 0.5166, 0.0206], ["Sc", 0.1209, 0.6665, 0.2292], ["O", 0.3859, 0.7808, 0.2803], ["Hf", 0.7401, 0.4621, 0.7899], ["Hf", 0.5931, 0.2117, 0.7972], ["O", 0.4765, 0.6226, 0.5299], ["Hf", 0.5341, 0.4392, 0.0042], ["Hf", 0.6145, 0.2725, 0.3141], ["O", 0.905, 0.8131, 0.4983], ["O", 0.9386, 0.633, 0.6479], ["O", 0.5278, 0.1754, 0.6262], ["O", 0.5518, 0.3612, 0.4659], ["Hf", 0.054, 0.3315, 0.4973], ["O", 0.6959, 0.5736, 0.6552], ["O", 0.9725, 0.4677, 0.3972], ["O", 0.1329, 0.8442, 0.1936], ["O", 0.4492, 0.2786, 0.9626], ["Hf", 0.1638, 0.1679, 0.7222], ["Hf", 0.4954, 0.7907, 0.4284], ["O", 0.6859, 0.3254, 0.9223], ["Sc", 0.7775, 0.7915, 0.3552], ["O", 0.663, 0.839, 0.532], ["O", 0.9106, 0.5031, 0.8499], ["O", 0.2341, 0.8533, 0.9556], ["Hf", 0.979, 0.6352, 0.4664], ["Hf", 0.1336, 0.1074, 0.2564], ["O", 0.6112, 0.3491, 0.1453], ["Hf", 0.593, 0.7306, 0.951], ["Hf", 0.7988, 0.9412, 0.8723], ["Hf", 0.3316, 0.9537, 0.6028], ["Sc", 0.2414, 0.3915, 0.2463], ["O", 0.3425, 0.0426, 0.042], ["Hf", 0.2677, 0.6672, 0.9143], ["O", 0.5, 0.8739, 0.0575], ["O", 0.115, 0.5082, 0.5619], ["Hf", 0.3064, 0.8846, 0.1475], ["Hf", 0.4243, 0.6068, 0.2176], ["Hf", 0.6297, 0.529, 0.475], ["O", 0.2651, 0.5848, 0.7213], ["Hf", 0.0006, 0.9529, 0.5586], ["O", 0.0066, 0.2417, 0.3149], ["O", 0.0261, 0.3292, 0.6873], ["O", 0.617, 0.8619, 0.2925], ["O", 0.3911, 0.4355, 0.1479], ["O", 0.9599, 0.8991, 0.9539], ["O", 0.7907, 0.2196, 0.2416], ["O", 0.2903, 0.1355, 0.5842], ["O", 0.2527, 0.0199, 0.795], ["O", 0.874, 0.3908, 0.0861], ["O", 0.73, 0.4244, 0.3417], ["O", 0.7649, 0.063, 0.0108], ["O", 0.2794, 0.6721, 0.1053], ["O", 0.3921, 0.5279, 0.9164], ["O", 0.3317, 0.7882, 0.5252], ["Hf", 0.0677, 0.5405, 0.7417], ["O", 0.7316, 0.0749, 0.7448], ["O", 0.6982, 0.7996, 0.7996], ["O", 0.0286, 0.0443, 0.135], ["O", 0.3052, 0.5371, 0.3474], ["O", 0.0866, 0.4791, 0.1827], ["O", 0.5378, 0.3914, 0.7656], ["O", 0.782, 0.6375, 0.4604], ["O", 0.9341, 0.7203, 0.2837], ["O", 0.4293, 0.2434, 0.3109], ["O", 0.227, 0.235, 0.1576], ["O", 0.0057, 0.0825, 0.782], ["O", 0.4302, 0.7611, 0.8696], ["O", 0.1068, 0.7157, 0.8149], ["O", 0.1417, 0.6872, 0.4154], ["Hf", 0.4044, 0.194, 0.1158], ["Hf", 0.7852, 0.7437, 0.6414], ["O", 0.1482, 0.8986, 0.6404], ["O", 0.2148, 0.2984, 0.4119], ["O", 0.654, 0.5619, 0.9104], ["O", 0.2866, 0.0162, 0.2679], ["Hf", 0.8878, 0.3795, 0.2644], ["O", 0.5448, 0.6174, 0.0868], ["Hf", 0.3627, 0.4296, 0.7655], ["Hf", 0.388, 0.2667, 0.4925], ["Hf", 0.8827, 0.1858, 0.6657], ["Hf", 0.0949, 0.8953, 0.8286], ["O", 0.0016, 0.6838, 0.0702], ["O", 0.875, 0.2617, 0.4937], ["O", 0.1424, 0.5103, 0.9155], ["O", 0.2516, 0.2982, 0.7978], ["Hf", 0.408, 0.9522, 0.8882], ["O", 0.47, 0.974, 0.4763], ["O", 0.3455, 0.4171, 0.5798], ["Hf", 0.2864, 0.603, 0.5223], ["Hf", 0.6501, 0.9573, 0.1426], ["O", 0.8334, 0.0407, 0.5477]]}, "structure_after_r2scan": {"lattice_angstrom": [[10.921, -0.157, -0.057], [-0.157, 11.047, 0.1], [-0.057, 0.1, 11.269]], "sites_fractional": [["Hf", 0.9543, 0.8694, 0.1335], ["O", 0.5755, 0.6391, 0.3353], ["O", 0.0221, 0.014, 0.3879], ["Hf", 0.8623, 0.1151, 0.3734], ["O", 0.6723, 0.1204, 0.4132], ["O", 0.765, 0.3037, 0.7175], ["O", 0.9135, 0.8742, 0.7229], ["Sc", 0.7324, 0.2343, 0.0653], ["O", 0.5374, 0.079, 0.8893], ["O", 0.7437, 0.8332, 0.0317], ["O", 0.8241, 0.9498, 0.2466], ["O", 0.0596, 0.1478, 0.5708], ["O", 0.473, 0.9391, 0.7101], ["O", 0.5784, 0.1201, 0.1631], ["Hf", 0.627, 0.0273, 0.5657], ["Hf", 0.9913, 0.5163, 0.0161], ["Sc", 0.1132, 0.6647, 0.2296], ["O", 0.3832, 0.7855, 0.2794], ["Hf", 0.7302, 0.4637, 0.7941], ["Hf", 0.6026, 0.2086, 0.7863], ["O", 0.4765, 0.6233, 0.5259], ["Hf", 0.5258, 0.4363, 0.0173], ["Hf", 0.6167, 0.2742, 0.3156], ["O", 0.9063, 0.8137, 0.4974], ["O", 0.9405, 0.6337, 0.6473], ["O", 0.535, 0.1733, 0.62], ["O", 0.552, 0.3631, 0.4633], ["Hf", 0.0562, 0.335, 0.4966], ["O", 0.693, 0.5741, 0.6566], ["O", 0.977, 0.4703, 0.3933], ["O", 0.1287, 0.8415, 0.1866], ["O", 0.4334, 0.2806, 0.9893], ["Hf", 0.1697, 0.164, 0.7218], ["Hf", 0.4934, 0.7948, 0.4274], ["O", 0.6734, 0.3239, 0.9237], ["Sc", 0.7741, 0.789, 0.3547], ["O", 0.6636, 0.8377, 0.5332], ["O", 0.9063, 0.5045, 0.8479], ["O", 0.2378, 0.8469, 0.9524], ["Hf", 0.9782, 0.6344, 0.4686], ["Hf", 0.1302, 0.1059, 0.2567], ["O", 0.6141, 0.351, 0.1509], ["Hf", 0.5987, 0.7287, 0.9544], ["Hf", 0.8051, 0.944, 0.8728], ["Hf", 0.3344, 0.9508, 0.6044], ["Sc", 0.2377, 0.3942, 0.2459], ["O", 0.3408, 0.0359, 0.0353], ["Hf", 0.2697, 0.6612, 0.9148], ["O", 0.5047, 0.8743, 0.054], ["O", 0.1122, 0.512, 0.5614], ["Hf", 0.3029, 0.8811, 0.1404], ["Hf", 0.4255, 0.6136, 0.2191], ["Hf", 0.6293, 0.5308, 0.4744], ["O", 0.2643, 0.5829, 0.72], ["Hf", 0.0003, 0.9551, 0.5585], ["O", 0.0063, 0.2438, 0.3159], ["O", 0.0301, 0.3325, 0.6855], ["O", 0.615, 0.8677, 0.2946], ["O", 0.3902, 0.4449, 0.157], ["O", 0.9665, 0.9009, 0.9517], ["O", 0.7906, 0.2214, 0.2418], ["O", 0.2943, 0.1327, 0.5853], ["O", 0.2553, 0.0158, 0.7945], ["O", 0.868, 0.3894, 0.0828], ["O", 0.7348, 0.4268, 0.3419], ["O", 0.7646, 0.0643, 0.0063], ["O", 0.2792, 0.6724, 0.1047], ["O", 0.3916, 0.5226, 0.914], ["O", 0.3305, 0.7871, 0.5263], ["Hf", 0.0655, 0.5357, 0.7407], ["O", 0.7338, 0.0721, 0.742], ["O", 0.7048, 0.7984, 0.8047], ["O", 0.0245, 0.0425, 0.1379], ["O", 0.3019, 0.5413, 0.347], ["O", 0.078, 0.4781, 0.1811], ["O", 0.5388, 0.3847, 0.7553], ["O", 0.784, 0.6366, 0.4638], ["O", 0.9292, 0.7224, 0.2815], ["O", 0.4299, 0.2379, 0.3149], ["O", 0.2212, 0.2383, 0.1614], ["O", 0.0051, 0.0848, 0.7813], ["O", 0.4356, 0.7581, 0.8718], ["O", 0.1089, 0.7118, 0.8138], ["O", 0.1402, 0.6902, 0.4115], ["Hf", 0.3953, 0.1788, 0.1279], ["Hf", 0.7865, 0.7441, 0.6436], ["O", 0.1487, 0.9001, 0.64], ["O", 0.2159, 0.2999, 0.4112], ["O", 0.6483, 0.5599, 0.9137], ["O", 0.2895, 0.0224, 0.252], ["Hf", 0.8911, 0.3832, 0.2597], ["O", 0.5483, 0.62, 0.0918], ["Hf", 0.3659, 0.4315, 0.7604], ["Hf", 0.3876, 0.2676, 0.4914], ["Hf", 0.8872, 0.1881, 0.6664], ["Hf", 0.0975, 0.8886, 0.8264], ["O", 0.9925, 0.6809, 0.0691], ["O", 0.8767, 0.2627, 0.4956], ["O", 0.1395, 0.5083, 0.9159], ["O", 0.2587, 0.2951, 0.796], ["Hf", 0.411, 0.9497, 0.8871], ["O", 0.4699, 0.9742, 0.478], ["O", 0.3429, 0.4162, 0.5778], ["Hf", 0.2847, 0.6025, 0.5191], ["Hf", 0.6524, 0.9576, 0.1425], ["O", 0.834, 0.0412, 0.5484]]}, "run_times": ["r²SCAN and HSE06 on the channel's crystal in our DFT code (8 atoms): 59 s on 16 vCPUs (AMD EPYC).", "melt, quench and vibrations of the glass with PET-MAD, 6 runs (106 atoms): 2,211 to 2,326 s each on 4 vCPUs (AMD EPYC).", "r²SCAN relaxation of the glass in our DFT code, 6 runs (106 atoms): 157 to 809 s each on 16 vCPUs (AMD EPYC, Intel Xeon).", "levels of the glass in our DFT code, once with HSE06 and twice with dielectric-dependent PBE0, 6 runs (106 atoms): 526 to 819 s each on 16 vCPUs (AMD EPYC, Intel Xeon).", "melt and quench of the insulator on the channel with PET-MAD, 10 runs (277 atoms): 789 to 1,779 s each on 16 vCPUs (AMD EPYC, Intel Xeon).", "r²SCAN relaxation of the stack in our DFT code, 10 runs (277 atoms): 700 to 1,486 s each on 16 vCPUs (AMD EPYC, Intel Xeon)."]}